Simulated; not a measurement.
{"formula": "ZnAl2S4", "space_group": "I-42m", "property": "effective masses", "method": {"name": "r²SCAN without spin–orbit coupling or phonons, as the bare bands' conductivity masses, averaged over each edge's carriers at 300 K", "program": "The DFT code and BoltzTraP2 26.3.1", "known_error": "In our tests against HSE06 with spin–orbit coupling, r²SCAN's mean masses were 8% off for the electrons of 12 semiconductors and 13% off for the holes of nine, which were mostly too light."}, "notes": ["A carrier's mass is the harmonic mean over directions.", "The distance to the next band is the least at one k-point, among the states within 0.1 eV of the edge.", "Coordinates of k are in the reciprocal axes of the conventional cell.", "The remaining notes are on the crystal's structure and ground state.", "The gap in r²SCAN is typically 20 to 30% too narrow, by our tests."], "caution": "Some of these results are doubtful; see the notes after them.", "structure": {"cell": {"a": 5.182, "c": 10.794}, "sites": [["Zn", "2a", 0, 0, 0], ["Al", "4d", 0, 0.5, 0.25], ["S", "8i", 0.2416, 0.2416, 0.374]], "relaxed_in": "r²SCAN", "starting_structure": "a calculated one from the Alexandria database"}, "values": {"electron_mass_mₑ": 0.47, "electron_masses_by_direction_mₑ": {"in the ab plane": 0.48, "along c": 0.46}, "electron_density_of_states_mass_mₑ": 0.94, "effective_density_of_conduction_states_at_300_K_per_cm3": 2.3e+19, "conduction_bottom_at": "zone-boundary point k = (0, 0, 1)", "distance_to_the_next_conduction_band_eV": 0.0, "hole_mass_mₑ": 1.1, "hole_masses_by_direction_mₑ": {"in the ab plane": 0.82, "along c": 2.8}, "hole_density_of_states_mass_mₑ": 6.8, "effective_density_of_valence_states_at_300_K_per_cm3": 4.5e+20, "valence_top_at": "near k = (0.14, 0.14, 0)", "distance_to_the_next_valence_band_eV": 0.0}, "ground_state": {"method": "r²SCAN", "program": "dft", "energy_above_hull_meV_per_atom": 15, "magnetic_order": "none"}, "notes_on_the_results": {"notes": ["Two bands meet at the conduction bottom, to within 5 meV.", "HSE06 puts the conduction bottom at Γ, so the electrons' masses may differ from these.", "HSE06 puts the valence top at Γ, so the holes' masses may differ from these.", "The remaining notes are on the crystal's structure and ground state.", "The crystal lies 15 meV per atom above another structure of this formula, a measured one (COD 2310489) in space group Fd-3m."]}, "run_times": {"this_property": ["r²SCAN single point with band energies, 2 runs (7 atoms, 75 k-points): 6 s (bands at 1 k-point) and 9 s (bands at 48 k-points) on 4 vCPUs (AMD EPYC).", "r²SCAN single point with band energies, 5 runs (7 atoms, 75 k-points): from 7 s (bands at 261 k-points) to 13 s (bands at 320 k-points) on 16 vCPUs (AMD EPYC), summing to 46 s.", "BoltzTraP2, band interpolation and Boltzmann transport (7 atoms, 5 bands, 767 irreducible k-points): 29 s on 4 vCPUs (AMD EPYC).", "Together these used 15 vCPU-minutes."]}}